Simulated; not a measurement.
{"formula": "NaLiB2N2H10", "space_group": "P-1", "property": "point defect", "of": {"defect": "Si on N's site", "site": ["N", "2i", 0.4883, 0.2214, 0.1163]}, "method": {"name": "r²SCAN supercell at one k-point, searched from several starting structures in PBEsol, corrected for its size, and set against HSE06's band edges", "program": "VASP 6.6.1, with our DFT code for the band edges and the permittivity, and pydefect 0.10.1 for the correction", "known_error": "Twenty-four acceptors' levels were 0.26 eV from measured ones on average, and mostly too deep; formation energies were 0.5 eV off for Schottky and Frenkel pairs, nearly all in halides, and a like calculation of neutral oxygen vacancies was 0.8 eV off."}, "notes": ["Charges from +1 to −1 were calculated, in a supercell of 128 atoms whose images lie 10.0 Å apart. There, at one mean-value k-point, away from Γ, VASP relaxed nine defect structures with PBEsol, and then, with r²SCAN, the best at each charge that the defect held. A relaxation stops, often at its first step in the second functional, once it is predicted to gain under 4 meV more in the first or 8 meV in the second, and that gain is counted. One that runs out of steps may have up to 50 meV left. The size correction (after Kumagai and Oba) uses a static permittivity of 3.9 to 5.5 by axis. Of two sites it is on the one that is lowest at a charge of −1, by 0.15 eV in PBEsol. Its other charges were started only there, and on another site its levels may differ.", "Only the nearest neighbours are listed, so longer bonds may be left out.", "The remaining notes are on the crystal's structure and ground state.", "The gap in r²SCAN is typically 20 to 30% too narrow, by our tests."], "caution": "Some of these results are doubtful; see the notes after them.", "structure": {"cell": {"a": 5.056, "b": 7.147, "c": 8.777, "alpha": 102.55, "beta": 101.36, "gamma": 109.6}, "sites": [["Na", "2i", 0.1476, 0.268, 0.4813], ["Li", "2i", 0.4907, 0.061, 0.8697], ["B", "2i", -0.0366, 0.8717, 0.2478], ["B", "2i", 0.3551, 0.6894, 0.6967], ["N", "2i", 0.1078, 0.7573, 0.1429], ["N", "2i", 0.4883, 0.2214, 0.1163], ["H", "2i", 0.0452, 0.9756, 0.7941], ["H", "2i", -0.0232, 0.6825, 0.0262], ["H", "2i", 0.0974, 0.5725, 0.6704], ["H", "2i", 0.1159, 0.9365, 0.3904], ["H", "2i", 0.1325, 0.6419, 0.1868], ["H", "2i", 0.2677, 0.1704, 0.0979], ["H", "2i", 0.2911, 0.2366, 0.7577], ["H", "2i", 0.3625, 0.8316, 0.6373], ["H", "2i", 0.4738, 0.5898, 0.6231], ["H", "2i", 0.5394, 0.341, 0.0678]], "relaxed_in": "r²SCAN", "starting_structure": "a calculated one from the Open Quantum Materials Database"}, "values": {"stable_charges": null, "transition_levels": null, "formation_energy_with_fermi_level_at_valence_band_top_eV": null, "formation_energy_with_fermi_level_in_mid_gap_eV": null}, "ground_state": {"method": "r²SCAN", "program": "our DFT code", "energy_above_hull_meV_per_atom": 34, "magnetic_order": "none"}, "notes_on_the_results": {"notes": ["The band edges are HSE06's, by our DFT code, 5.6 eV apart. Aligned by the mean electrostatic potential, HSE06's valence-band top lies 0.64 eV below r²SCAN's, and its conduction-band bottom 0.32 eV above r²SCAN's, whose gap is 4.59 eV with the supercell's settings. Unless it is said below, a deep level stays put while those edges move, so its depth changes by that edge's shift.", "The defect's levels aren't settled, since at a charge of +1 the whole cell rearranged. Started from the same rearrangement, the perfect supercell gains nothing that matters in PBEsol, so the rearrangement is the defect's own, and reaches too far for this cell.", "The study goes on without counting those runs of the defect, so none of the numbers below is settled. As the Fermi level rises through the gap, the defect's charge goes from +1 to 0, then −1. (+1/0) lies 3.25 eV above the valence-band top and 2.31 eV below the conduction-band bottom. (0/−1) lies 3.40 eV above the valence-band top and 2.16 eV below the conduction-band bottom. A missing state could only deepen the acceptor level.", "At a charge of −1, it has 2 H at 1.51 Å, where N had 2 H at 1.02 Å, and lies 0.7 Å off the site, and 3 H atoms have moved 1.1 to 1.4 Å away from the defect's site. At a charge of 0, with one unpaired electron and 70% of the atoms' spin on one Si, it has 2 H at 1.48 Å, where N had 2 H at 1.02 Å, and lies 0.8 Å off the site, and one H atom has moved 1.5 Å away from the defect's site. At a charge of +1, it has 2 H at 1.49 Å, where N had 2 H at 1.02 Å, and lies 1.2 Å off the site, and 3 H atoms have moved 1.2 to 1.6 Å off their sites.", "Formation energy, not settled: 3.17 eV with the Fermi level in mid-gap (0.39 eV at the valence-band top and 1.47 eV at the conduction-band bottom), with chemical potentials, counted from the elements at 0 K, of −1.58 eV for Si and −1.28 eV for N, in equilibrium with solid BN from the Materials Project, solid NH₃ from the Materials Project, solid LiNH₂ from the Materials Project, solid Li(NH₃)BH₄ from the Materials Project and solid LiSi₂N₃ from the Materials Project. By these energies the crystal can't form from H₂ and N₂ at 1000 K and 1 bar (−0.71 eV for H and −1.03 eV for N), so, of the growths that its competing phases allow, the one that needs the least of those gases is taken, whether or not it is the best. These energies put the crystal 34 meV per atom above its competing phases of other formulas, so it is taken as level with them, which narrows the chemical potentials' range or fixes them.", "At a charge of −1 the defect can capture a hole from the valence-band top, which frees 3.40 eV. Its luminescence isn't settled, since its levels aren't, so these numbers are only for information. The atoms then move, by 3.0 amu^½ Å in mass-weighted distance, and give 1.35 eV to phonons, so the emission peaks at 2.05 eV. Of that relaxation, 0.38 eV is the correction for the cell's size, mostly for the ions' polarisation beyond it. The motion and its forces are only those within the cell. By the forces that set off that motion, the phonons' mean energy is 79 meV, and so the Huang–Rhys factor is 17. That makes the band 0.77 eV wide at half its height in the cold, and 0.81 eV at 300 K. The two states' parabolas cross 0.78 eV up, which is the classical barrier to capture without light. Any error in HSE06's gap passes into these energies.", "At a charge of +1 at least one starting structure didn't settle, or rearranged the whole cell, and is left out.", "These further numbers aren't settled. Another state at a charge of +1 isn't counted, since the whole cell rearranged. If it is counted, then by r²SCAN's own states, at +1, 0 and −1, (+1/−1) lies 1.99 eV below the conduction-band bottom. The formation energy in mid-gap is then 2.68 eV, under the conditions of growth that favour the defect most.", "The remaining notes are on the crystal's structure and ground state.", "Learned potentials relaxed some other structures of this formula and put them higher, and DFT didn't calculate them, so one may still be lower."]}, "run_times": {"this_property": ["Our DFT code, r²SCAN single point (32 atoms, 48 k-points): 3 s on 16 vCPUs (AMD EPYC).", "Our DFT code, HSE06 single point with band energies (32 atoms, 24 k-points, bands at 1 k-point): 50 s on 16 vCPUs (Intel Xeon).", "Our DFT code, r²SCAN single point with band energies (32 atoms, 72 k-points, bands at 4 k-points): 7 s on 16 vCPUs (Intel Xeon).", "Our DFT code, r²SCAN DFPT Γ-point phonons, permittivity and Born charges with their ground state (32 atoms, 48 k-points, further k-points of its own for the field's response): 49 s on 16 vCPUs (AMD EPYC).", "pydefect, finite-size charge corrections, 11 runs: 2 to 3 s each on 4 vCPUs, summing to 25 s.", "Its runs, timed or not, include those on the perfect crystal, and any on an element, but not those behind its hull of competing phases."]}}